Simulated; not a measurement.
{"material": "amorphous Si₁O₁.₄₅N₀.₃₆ on GaN", "family": "amorphous insulators on GaN and silicon carbide", "design": {"channel": "GaN", "host": "Si", "guest": null, "share": 0.3, "nitrogen": 0.2}, "what": "one cell of amorphous Si₁O₁.₄₅N₀.₃₆", "formula": "N16O62Si43", "method": "Quenched from the melt with the learned potential PET-MAD, which also gave the vibrations, and relaxed with its cell in r²SCAN (our DFT code). The gap with vibrations is from one snapshot, so its difference from the gap at rest is noisy. A gap is at Γ. It passes over one filled level for every 20 anions, and up to as many empty ones that are spread over fewer than ten atoms. The optical permittivity is from r²SCAN in VASP.", "check_against_measurements": {"summary": "Barriers for holes were compared with 18 photoemission values from three groups, mostly of simple oxides on GaN. A change of insulator within one group's values was 0.63 eV off, against 1.03 eV for predicting no change, but among the metal oxides alone it was hardly better than predicting no change. Barriers for electrons failed the same check (1.6 eV off, no better than no change), and oxynitrides, the interface's own dipole and the other properties are unchecked.", "properties": {"barrier for holes": {"bar": "missed, with an error in a change of 0.63 eV, where 0.5 was allowed and predicting no change gives 1.03", "least_change_taken_as_resolved": "0.65 eV"}}, "failed": {"barrier for electrons": "an error in a change of 1.63 eV, against a bar of 0.50 and 1.60 for predicting no change"}}, "known_limit": "Against 12 measured cases on GaN and SiC, ten of this method's conduction edges were within about 0.8 eV, as often high as low. MgO's was about 3 eV too low, and that of an oxide of Al and Ti 1.5 eV too high. So a change in the barrier for electrons between insulators was no better than predicting none.", "caveats": ["By our own rule, a cell is partly crystallised if its cations' strongest Bragg peak is over half a perfect crystal's. Glassy ones have 0.15 to 0.4 of it, and some lie between.", "The hybrid's gaps of these glasses can miss those of real films by about 2 eV either way. Silica's is 9.9 eV against a measured 8.9 (Afanas'ev and Stesmans, 2000), and MgO's barriers on GaN are 2.3 eV for holes and 0.1 for electrons, against a measured 1.2 and 2.8 (Supardan and colleagues, 2019)."], "quench_ps": 13.8, "partly_crystallised": false, "density_g_cm3": 2.509, "optical_permittivity_zz": 2.518, "gap_ev": {"r2scan": 5.0, "hse06": 5.999, "dielectric_dependent_pbe0": 8.176, "dielectric_dependent_pbe0_with_vibrations": 7.623}, "cations": {"Si": {"anions_around": 4.07, "median_bond_angstrom": 1.646}}, "largest_force_left_ev_angstrom": 0.05, "structure_from_learned_potential": {"lattice_angstrom": [[11.713, 0.0, 0.0], [0.0, 11.713, 0.0], [0.0, 0.0, 11.713]], "sites_fractional": [["O", 0.8786, 0.7696, 0.9572], ["Si", 0.2517, 0.5687, 0.3819], ["O", 0.516, 0.0047, 0.1089], ["O", 0.8812, 0.5051, 0.8725], ["Si", 0.0308, 0.8615, 0.1791], ["O", 0.2416, 0.3375, 0.0755], ["Si", 0.0536, 0.2855, 0.8484], ["O", 0.0742, 0.7903, 0.0647], ["O", 0.9052, 0.7722, 0.3423], ["Si", 0.9779, 0.5619, 0.7947], ["O", 0.1966, 0.1848, 0.5822], ["O", 0.5676, 0.713, 0.5659], ["N", 0.6843, 0.2704, 0.1904], ["O", 0.1691, 0.6642, 0.4261], ["O", 0.8937, 0.8764, 0.1493], ["O", 0.352, 0.9386, 0.9152], ["O", 0.3837, 0.8466, 0.1719], ["O", 0.0632, 0.9948, 0.1914], ["Si", 0.9006, 0.1755, 0.6668], ["Si", 0.4653, 0.7791, 0.6303], ["O", 0.3297, 0.245, 0.3123], ["O", 0.0045, 0.7504, 0.5081], ["N", 0.7492, 0.2137, 0.4247], ["N", 0.1874, 0.2953, 0.78], ["N", 0.5084, 0.9598, 0.3312], ["Si", 0.9267, 0.4619, 0.9982], ["Si", 0.6137, 0.0154, 0.0089], ["O", 0.5623, 0.9751, 0.8886], ["Si", 0.6452, 0.9122, 0.2952], ["Si", 0.4935, 0.7792, 0.1257], ["O", 0.3523, 0.0683, 0.4503], ["Si", 0.4153, 0.4848, 0.8272], ["O", 0.2408, 0.4709, 0.6127], ["Si", 0.0068, 0.0332, 0.8706], ["Si", 0.0405, 0.1197, 0.2461], ["O", 0.0957, 0.7934, 0.2787], ["N", 0.7001, 0.8502, 0.4118], ["Si", 0.3713, 0.3463, 0.0311], ["O", 0.2848, 0.5911, 0.2469], ["Si", 0.1972, 0.4389, 0.7403], ["O", 0.4957, 0.7785, 0.9877], ["N", 0.6544, 0.5347, 0.1314], ["O", 0.442, 0.8945, 0.5557], ["Si", 0.0212, 0.7148, 0.638], ["O", 0.06, 0.4583, 0.7515], ["Si", 0.8404, 0.814, 0.4551], ["O", 0.7091, 0.0338, 0.2565], ["Si", 0.1948, 0.6725, 0.799], ["O", 0.5951, 0.2839, 0.605], ["Si", 0.9979, 0.7008, 0.9916], ["Si", 0.7482, 0.4138, 0.1731], ["O", 0.0916, 0.9908, 0.5577], ["O", 0.5231, 0.5471, 0.8945], ["O", 0.787, 0.7026, 0.5253], ["N", 0.0662, 0.6548, 0.8713], ["Si", 0.3996, 0.5314, 0.2031], ["Si", 0.473, 0.9998, 0.4682], ["O", 0.9272, 0.6253, 0.6844], ["O", 0.7659, 0.1588, 0.6471], ["O", 0.6145, 0.3677, 0.993], ["N", 0.906, 0.1627, 0.29], ["O", 0.9524, 0.0462, 0.7277], ["O", 0.0062, 0.5749, 0.339], ["Si", 0.3521, 0.3634, 0.3762], ["Si", 0.4712, 0.8726, 0.8852], ["O", 0.4571, 0.2453, 0.0792], ["N", 0.1342, 0.1252, 0.3662], ["O", 0.9697, 0.3576, 0.4088], ["Si", 0.8464, 0.8889, 0.0209], ["O", 0.4876, 0.8166, 0.7615], ["O", 0.4123, 0.3369, 0.4955], ["Si", 0.0382, 0.7055, 0.3728], ["Si", 0.2401, 0.9375, 0.8351], ["Si", 0.6623, 0.718, 0.4671], ["N", 0.6235, 0.7952, 0.1959], ["O", 0.3127, 0.0477, 0.2292], ["O", 0.6496, 0.1461, 0.0005], ["O", 0.9027, 0.9933, 0.9465], ["O", 0.0884, 0.1999, 0.1445], ["O", 0.4397, 0.4373, 0.2958], ["O", 0.3906, 0.3618, 0.8925], ["Si", 0.28, 0.1213, 0.3425], ["Si", 0.956, 0.4526, 0.303], ["O", 0.0569, 0.155, 0.8992], ["Si", 0.2588, 0.1863, 0.7064], ["Si", 0.4254, 0.9733, 0.2117], ["O", 0.3691, 0.5714, 0.4628], ["N", 0.9651, 0.177, 0.5367], ["O", 0.5769, 0.0786, 0.5209], ["Si", 0.7531, 0.1666, 0.2799], ["O", 0.1107, 0.9459, 0.882], ["N", 0.275, 0.5452, 0.8212], ["N", 0.4493, 0.4594, 0.6835], ["O", 0.37, 0.6791, 0.6462], ["N", 0.4236, 0.4748, 0.0759], ["O", 0.827, 0.3934, 0.059], ["O", 0.8733, 0.9266, 0.5364], ["O", 0.2527, 0.0536, 0.7555], ["Si", 0.6696, 0.1823, 0.5446], ["Si", 0.3596, 0.5476, 0.5991], ["Si", 0.6301, 0.6463, 0.2269], ["Si", 0.8983, 0.239, 0.4188], ["N", 0.0371, 0.366, 0.9721], ["O", 0.0025, 0.8376, 0.7025], ["O", 0.2302, 0.4299, 0.3829], ["O", 0.9628, 0.5836, 0.0593], ["N", 0.8178, 0.457, 0.2832], ["O", 0.0452, 0.41, 0.1973], ["O", 0.6341, 0.6281, 0.363], ["Si", 0.5989, 0.2532, 0.0713], ["Si", 0.4646, 0.3247, 0.622], ["O", 0.3901, 0.2263, 0.6883], ["O", 0.1459, 0.6662, 0.6675], ["Si", 0.9793, 0.9446, 0.6208], ["Si", 0.5602, 0.4925, 0.0206], ["Si", 0.1037, 0.3296, 0.1014], ["Si", 0.0992, 0.1221, 0.508], ["O", 0.2471, 0.8008, 0.8029], ["O", 0.4833, 0.6492, 0.1908], ["O", 0.716, 0.927, 0.0293], ["O", 0.9414, 0.2677, 0.7603]]}, "structure_after_r2scan": {"lattice_angstrom": [[11.769, 0.094, 0.002], [0.094, 11.573, 0.108], [0.002, 0.108, 11.778]], "sites_fractional": [["O", 0.8783, 0.7713, 0.9541], ["Si", 0.2518, 0.5742, 0.3824], ["O", 0.5173, 0.006, 0.1097], ["O", 0.8804, 0.5043, 0.8729], ["Si", 0.0287, 0.861, 0.1746], ["O", 0.2426, 0.3405, 0.0765], ["Si", 0.0546, 0.2894, 0.844], ["O", 0.0729, 0.7887, 0.0623], ["O", 0.9036, 0.7749, 0.3434], ["Si", 0.9783, 0.5597, 0.7969], ["O", 0.1965, 0.1824, 0.5815], ["O", 0.5707, 0.7085, 0.5714], ["N", 0.6869, 0.2709, 0.1905], ["O", 0.1671, 0.6683, 0.4276], ["O", 0.8925, 0.8769, 0.1449], ["O", 0.3478, 0.9314, 0.9188], ["O", 0.3872, 0.8484, 0.1735], ["O", 0.0612, 0.9946, 0.188], ["Si", 0.9009, 0.1785, 0.6646], ["Si", 0.4687, 0.7783, 0.6335], ["O", 0.325, 0.2474, 0.3131], ["O", 1.0, 0.748, 0.5079], ["N", 0.7512, 0.2134, 0.4232], ["N", 0.1905, 0.2918, 0.7787], ["N", 0.5103, 0.9612, 0.3312], ["Si", 0.9265, 0.4604, 0.9986], ["Si", 0.6105, 0.0169, 0.0068], ["O", 0.555, 0.9786, 0.8891], ["Si", 0.6467, 0.911, 0.2969], ["Si", 0.4976, 0.7803, 0.1294], ["O", 0.3544, 0.0686, 0.4502], ["Si", 0.4157, 0.4838, 0.8269], ["O", 0.2407, 0.4724, 0.6129], ["Si", 0.0056, 0.0342, 0.8686], ["Si", 0.0422, 0.1184, 0.2469], ["O", 0.0925, 0.792, 0.2753], ["N", 0.6992, 0.8478, 0.4151], ["Si", 0.3721, 0.3492, 0.0344], ["O", 0.2845, 0.5973, 0.2476], ["Si", 0.2005, 0.4368, 0.7403], ["O", 0.4997, 0.7777, 0.992], ["N", 0.6519, 0.5351, 0.1311], ["O", 0.4486, 0.8959, 0.558], ["Si", 0.0194, 0.7125, 0.6375], ["O", 0.0625, 0.4531, 0.7587], ["Si", 0.8398, 0.8123, 0.4579], ["O", 0.7115, 0.0328, 0.2578], ["Si", 0.1929, 0.6706, 0.7986], ["O", 0.5948, 0.2848, 0.6012], ["Si", 0.9969, 0.7007, 0.9899], ["Si", 0.749, 0.4154, 0.1714], ["O", 0.0909, 0.987, 0.561], ["O", 0.5202, 0.5491, 0.8932], ["O", 0.7884, 0.6977, 0.5276], ["N", 0.065, 0.6531, 0.8709], ["Si", 0.3985, 0.5348, 0.2042], ["Si", 0.4767, 0.001, 0.4675], ["O", 0.9293, 0.6195, 0.6835], ["O", 0.7671, 0.1615, 0.6451], ["O", 0.6126, 0.3705, 0.9945], ["N", 0.9076, 0.1609, 0.2908], ["O", 0.9511, 0.0468, 0.7265], ["O", 0.0088, 0.575, 0.338], ["Si", 0.3499, 0.3644, 0.377], ["Si", 0.4702, 0.8709, 0.8874], ["O", 0.4591, 0.248, 0.086], ["N", 0.1347, 0.1208, 0.3672], ["O", 0.9689, 0.3569, 0.4037], ["Si", 0.8447, 0.8906, 0.0174], ["O", 0.4875, 0.814, 0.7651], ["O", 0.4099, 0.3367, 0.4958], ["Si", 0.0358, 0.7067, 0.3723], ["Si", 0.239, 0.9341, 0.8354], ["Si", 0.6635, 0.714, 0.4711], ["N", 0.6261, 0.7939, 0.1997], ["O", 0.3136, 0.0503, 0.2295], ["O", 0.6478, 0.1483, 0.9996], ["O", 0.9008, 0.997, 0.944], ["O", 0.0932, 0.2, 0.1473], ["O", 0.4381, 0.4378, 0.2969], ["O", 0.3931, 0.361, 0.8965], ["Si", 0.2798, 0.1208, 0.3431], ["Si", 0.9559, 0.4553, 0.2989], ["O", 0.056, 0.1558, 0.8952], ["Si", 0.2606, 0.1834, 0.7044], ["Si", 0.4272, 0.9757, 0.2127], ["O", 0.3677, 0.5757, 0.4635], ["N", 0.9655, 0.1755, 0.5355], ["O", 0.5798, 0.0798, 0.518], ["Si", 0.7556, 0.1653, 0.2804], ["O", 0.1089, 0.9435, 0.879], ["N", 0.275, 0.5432, 0.8193], ["N", 0.4474, 0.4572, 0.6839], ["O", 0.3708, 0.6812, 0.6458], ["N", 0.4214, 0.4804, 0.0767], ["O", 0.8268, 0.3917, 0.0584], ["O", 0.8714, 0.9277, 0.5356], ["O", 0.2549, 0.0497, 0.7545], ["Si", 0.6709, 0.1833, 0.5422], ["Si", 0.3586, 0.5495, 0.5993], ["Si", 0.6328, 0.643, 0.2316], ["Si", 0.8988, 0.2384, 0.4169], ["N", 0.0378, 0.3646, 0.9717], ["O", 0.9959, 0.8344, 0.7021], ["O", 0.2295, 0.4346, 0.3843], ["O", 0.9599, 0.5829, 0.058], ["N", 0.8189, 0.4661, 0.2761], ["O", 0.0446, 0.4118, 0.1938], ["O", 0.6347, 0.6247, 0.3678], ["Si", 0.5998, 0.2546, 0.0739], ["Si", 0.4641, 0.323, 0.6209], ["O", 0.3917, 0.2219, 0.6863], ["O", 0.1447, 0.6656, 0.6679], ["Si", 0.9759, 0.9447, 0.6207], ["Si", 0.5577, 0.4967, 0.021], ["Si", 0.1053, 0.3304, 0.1004], ["Si", 0.1002, 0.1196, 0.5087], ["O", 0.2463, 0.7981, 0.801], ["O", 0.4851, 0.6496, 0.1965], ["O", 0.7136, 0.9264, 0.0243], ["O", 0.9427, 0.2709, 0.7551]]}, "run_times": ["r²SCAN and HSE06 on the channel's crystal in our DFT code (4 atoms): 11 s on 16 vCPUs (Intel Xeon).", "melt, quench and vibrations of the glass with PET-MAD, 6 runs (121 atoms): 1,526 to 1,768 s each on 4 vCPUs (Intel Xeon).", "r²SCAN relaxation of the glass in our DFT code, 6 runs (121 atoms): 119 to 493 s each on 16 vCPUs (AMD EPYC, Intel Xeon).", "levels of the glass in our DFT code, once with HSE06 and twice with dielectric-dependent PBE0, 6 runs (121 atoms): 172 to 542 s each on 16 vCPUs (AMD EPYC, Intel Xeon).", "melt and quench of the insulator on the channel with PET-MAD, 10 runs (303 atoms): 851 to 1,720 s each on 16 vCPUs (AMD EPYC, Intel Xeon).", "r²SCAN relaxation of the stack in our DFT code, 10 runs (393 atoms): 358 to 1,155 s each on 16 vCPUs (AMD EPYC, Intel Xeon)."]}